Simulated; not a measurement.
{"formula": "Tl2CaPaS4", "space_group": "P2/m", "property": "altermagnetism and spin splitting", "method": {"name": "r²SCAN+rVV10", "program": "dft", "known_error": "Its classing of a given order agreed with a second analysis for all 137 antiferromagnets in our tests, so it is as sure as the calculated order and structure."}, "notes": ["These values belong to the calculated collinear order, which may well not be the real one, and another order would have others.", "The values leave out spin–orbit coupling.", "The remaining notes are on the crystal's structure and ground state.", "Few compounds of Pa have been made, so a missing competing phase is likelier than usual.", "A partly filled 5f shell has several states in r²SCAN, and a calculation can end in one that is up to 0.1 eV per atom above the lowest, with another gap and another ranking of the magnetic orders.", "The moments on protactinium are the spins alone, without the orbital moment, which opposes the spin and is usually as large or larger. The real moments on protactinium, and their order, may be quite different, or they may vanish.", "r²SCAN puts the filled 5f levels of protactinium too high and the empty ones too low, which can close a gap.", "r²SCAN+rVV10 can give a metal moments that are too large, or that the real one lacks, and can choose the wrong order."], "caution": "The crystal's structure or ground state is in some doubt; see the notes after the results.", "structure": {"cell": {"a": 7.023, "b": 4.032, "c": 7.813, "beta": 107.08}, "sites": [["Tl", "1a", 0, 0, 0], ["Tl", "1e", 0.5, 0.5, 0], ["Ca", "1f", 0, 0.5, 0.5], ["Pa", "1g", 0.5, 0, 0.5], ["S", "2m", 0.2485, 0, 0.7004], ["S", "2n", 0.2741, 0.5, 0.2964]], "relaxed_in": "r²SCAN+rVV10", "starting_structure": "a calculated one from the Alexandria database"}, "values": {"is_altermagnet": false, "largest_spin_moment_within_a_sphere_μB": 0.76}, "ground_state": {"method": "r²SCAN+rVV10", "program": "dft", "energy_above_hull_meV_per_atom": 30, "magnetic_order": "antiferromagnetic", "kind_of_order_is_decided_in_this_method": false}, "notes_on_the_results": {"notes": ["In the calculated order, spins are parallel out to 7.02 Å, and opposed in all of the Pa–Pa pairs at 7.81 Å and in none at 8.06 Å. The real crystal's pattern can be another.", "It isn't an altermagnet, since a translation takes one spin's atoms to the other's, which makes the two spins' bands the same at every k-point. None of the orders that were searched is one.", "The remaining notes are on the crystal's structure and ground state.", "The magnetic order is undecided, since the lowest states are too close to rank with confidence.", "Spin–orbit coupling takes the ground state's density of states at the Fermi level from 0.23 to 0.50 per eV per atom."]}}